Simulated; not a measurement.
{"material": "Rh on c-BN(110)", "family": "contacts to nitride semiconductors", "design": {"semiconductor": "c-BN", "face": "(110)", "contact": "Rh"}, "name": "Rh on c-BN(110)", "semiconductor": "c-BN", "semiconductor_face": "(110)", "contact": "Rh", "contact_structure": "fcc", "contact_space_group": "Fm-3m", "spin": "none, so any magnetic order is left out", "terminating_element": null, "segregated_element": null, "method": "Periodic cells of alternating semiconductor and contact, each with two interfaces and its own orientation of the contact, which takes the strain. The learned potential PET-MAD chose each cell's endings and arrangement. Our DFT code then relaxed all but the semiconductor's middle in r²SCAN (PAW, 480 eV). A barrier joins r²SCAN's Fermi level to the bulk's HSE06 band edges through the electrostatic potential in that middle, with spin–orbit coupling in the valence edge. It and the interface energy are means of the cell's two interfaces. The interface energy is against the bulk semiconductor and the strained contact, whose strain energy is the learned potential's, at the chemical potentials given, which are in the middle of any range that is left free, and against the pure element for any added atoms. That with no reservoir has each cell at the potentials that favour it least, of those that the two crystals allow. A relaxation has settled once its forces are under 0.12 eV/Å and the next step promises under 0.03 eV, or once they are under 0.35 eV/Å and two steps have gained under 0.03 eV.", "check_against_measurements": {"summary": "This method failed its comparison with measurements on such contacts. Against published electron barriers of 13 contacts on GaN and AlN, it was 1.16 eV off (root mean square), though studies of n-type and p-type layers differ by more than that among themselves. Within one study, the difference between two contacts was 1.00 eV off, which is worse than the 0.42 eV of predicting none. AlGaN₂, BN, most compounds and interface energies are unchecked. That comparison came before the search was made to favour stoichiometric faces, and a rerun of most of its cases was still worse than predicting none. The calculated gaps of GaN and AlN are 3.15 and 5.61 eV, against a measured 3.43 (Liu et al., MRS Proceedings) and 6.02 (Physical Review B 82, 075208, 2010). So these values are this method's, and aren't known to be a real contact's.", "properties": {}}, "notes": ["every interface is clean and at 0 K; the search lets the outer 3 to 4 Å of each crystal mix, which for a reactive metal can take up most or all of the contact, as that may be only 11 Å thick", "the search is short and can miss the lowest arrangement, and the barriers have no image lowering or band bending", "the k-mesh is shifted to leave out the zone's centre, so states at a band's very edge aren't sampled; a negative barrier means that the Fermi level lies in the band, and its size is rough", "VASP supplied the band edges' small steps from the k-mesh to the true extrema, and the spin–orbit shift", "in choosing the cells, any more or less N than a stoichiometric face has was priced at whichever end of the semiconductor's range of chemical potentials favours it least"], "caution": "Some of these results are doubtful; see the notes after them.", "electron_barrier_eV": 3.24, "hole_barrier_eV": 2.54, "hse06_band_gap_eV": 5.78, "interface_energy_J_per_m2": 3.83, "interface_energy_with_no_reservoir_J_per_m2": 3.83, "values_are": "means over the cells", "cells_without_a_result": 0, "barrier_standard_error_eV": 0.16, "barrier_standard_error_is": "from the 0.27 eV by which such a contact's cells usually scatter", "chemical_potentials_against_the_elements_eV": {"B": -1.32, "N": -1.32, "Rh": 0.0}, "cells": [{"contact_face": "(100)", "contact_strains_percent": [0.9, -4.9], "area_angstrom2": 55.4, "formula": "B96N96Rh56", "electron_barrier_eV": 3.37, "hole_barrier_eV": 2.41, "interface_energy_J_per_m2": 3.92, "k_mesh": [4, 4, 1], "largest_force_eV_per_angstrom": 0.325, "relaxation_settled": true, "thickest_mixed_layer_angstrom": 0.0, "contact_atoms": 56, "contact_atoms_over_3.6_angstrom_from_the_semiconductors": 40, "structure_from_the_learned_potential": {"lattice_angstrom": [[0.0, 7.227, 0.0], [-7.665, 0.0, 0.0], [-3.207, -3.59, 34.585]], "species": ["Rh", "Rh", "Rh", "Rh", "Rh", "Rh", "Rh", "Rh", "Rh", "Rh", "Rh", "Rh", "Rh", "Rh", "Rh", "Rh", "N", "N", "N", "N", "B", "B", "B", "B", "B", "B", "N", "N", "N", "N", "B", "B", "B", "B", "B", "N", "B", "N", "N", "N", "N", "B", "N", "N", "N", "B", "N", "B", "N", "B", "B", "B", "B", "B", "N", "B", "B", "N", "N", "B", "N", "N", "N", "B", "B", "B", "N", "N", "B", "B", "N", "B", "N", "N", "B", "N", "N", "N", "N", "N", "N", "N", "B", "B", "B", "B", "B", "B", "N", "N", "N", "N", "N", "N", "B", "B", "B", "B", "B", "B", "N", "N", "N", "N", "N", "N", "B", "B", "B", "B", "B", "B", "N", "N", "N", "N", "N", "N", "B", "B", "B", "B", "B", "B", "N", "N", "N", "N", "N", "N", "B", "B", "B", "B", "B", "B", "N", "N", "N", "N", "N", "N", "B", "B", "B", "B", "B", "B", "N", "B", "N", "N", "N", "B", "B", "N", "N", "B", "B", "B", "N", "N", "B", "N", "N", "B", "N", "B", "B", "B", "B", "N", "B", "B", "B", "N", "N", "B", "N", "N", "N", "B", "N", "B", "N", "N", "N", "B", "N", "B", "B", "B", "B", "B", "N", "N", "N", "N", "B", "B", "B", "B", "B", "B", "N", "N", "N", "N", "Rh", "Rh", "Rh", "Rh", "Rh", "Rh", "Rh", "Rh", "Rh", "Rh", "Rh", "Rh", "Rh", "Rh", "Rh", "Rh", "Rh", "Rh", "Rh", "Rh", "Rh", "Rh", "Rh", "Rh", "Rh", "Rh", "Rh", "Rh", "Rh", "Rh", "Rh", "Rh", "Rh", "Rh", "Rh", "Rh", "Rh", "Rh", "Rh", "Rh"], "cartesian_positions_angstrom": [[-1.272, 7.061, -13.5], [-1.272, 3.448, -13.5], [-3.206, 5.265, -13.427], [-3.206, 1.652, -13.427], [-6.999, 1.653, -13.412], [-6.999, 5.266, -13.412], [-5.104, 3.509, -13.295], [-5.104, 7.122, -13.295], [-1.271, 5.231, -11.67], [-1.271, 1.617, -11.671], [-3.108, 3.474, -11.474], [-7.096, 3.475, -11.464], [-3.108, 7.087, -11.474], [-7.096, 7.089, -11.465], [-5.099, 1.698, -11.298], [-5.099, 5.311, -11.298], [-7.626, 6.298, -9.555], [-7.626, 2.683, -9.55], [-2.583, 2.688, -9.556], [-2.584, 6.307, -9.556], [-1.275, 5.529, -9.526], [-1.274, 1.91, -9.528], [-3.844, 1.877, -9.43], [-3.842, 5.493, -9.432], [-6.366, 1.873, -9.434], [-6.366, 5.49, -9.434], [-5.107, 2.638, -9.438], [-5.106, 6.25, -9.44], [-1.272, 0.894, -8.342], [-1.274, 4.51, -8.337], [0.005, 0.006, -8.317], [-2.551, 0.007, -8.313], [0.003, 3.618, -8.311], [-2.551, 3.618, -8.313], [-5.108, 0.013, -8.292], [-3.829, 0.871, -8.284], [-5.102, 3.628, -8.289], [-6.388, 0.873, -8.288], [-3.825, 4.488, -8.287], [-6.386, 4.484, -8.288], [-0.001, 2.703, -7.023], [-1.274, 5.415, -7.015], [-2.548, 6.316, -7.024], [0.001, 6.316, -7.026], [-2.553, 2.704, -7.021], [-1.276, 1.801, -7.019], [-5.107, 6.318, -7.006], [-3.828, 1.802, -6.992], [-5.109, 2.704, -7.009], [-6.388, 1.801, -6.995], [-6.384, 5.414, -6.994], [-3.825, 5.415, -6.994], [0.003, 3.613, -5.742], [0.003, -0.002, -5.74], [-1.277, 4.513, -5.748], [-2.552, 3.614, -5.742], [-2.549, -0.001, -5.742], [-1.274, 0.9, -5.748], [-6.382, 4.511, -5.74], [-5.104, 3.61, -5.734], [-3.829, 4.515, -5.736], [-6.385, 0.9, -5.736], [-3.83, 0.897, -5.738], [-5.107, 0.0, -5.732], [-1.275, 5.418, -4.47], [-1.272, 1.808, -4.47], [-0.0, 6.314, -4.469], [0.002, 2.705, -4.47], [-6.384, 5.419, -4.469], [-6.384, 1.81, -4.466], [-2.551, 2.704, -4.472], [-3.831, 5.421, -4.465], [-2.552, 6.316, -4.472], [-5.105, 2.705, -4.467], [-3.828, 1.806, -4.468], [-5.109, 6.32, -4.467], [-1.278, 4.517, -3.194], [-1.278, 0.903, -3.194], [-6.387, 4.517, -3.194], [-6.387, 0.903, -3.194], [-3.832, 4.517, -3.194], [-3.832, 0.903, -3.194], [0.0, 0.0, -3.194], [0.0, 3.613, -3.194], [-5.11, 0.0, -3.194], [-5.11, 3.613, -3.194], [-2.555, 0.0, -3.194], [-2.555, 3.613, -3.194], [0.0, 6.323, -1.916], [0.0, 2.71, -1.916], [-5.11, 6.323, -1.916], [-5.11, 2.71, -1.916], [-2.555, 6.323, -1.916], [-2.555, 2.71, -1.916], [-6.387, 1.807, -1.916], [-6.387, 5.42, -1.916], [-3.832, 1.807, -1.916], [-3.832, 5.42, -1.916], [-1.278, 1.807, -1.916], [-1.278, 5.42, -1.916], [-6.387, 0.903, -0.639], [-6.387, 4.517, -0.639], [-3.832, 0.903, -0.639], [-3.832, 4.517, -0.639], [-1.278, 0.903, -0.639], [-1.278, 4.517, -0.639], [-5.11, 3.613, -0.639], [-5.11, 7.227, -0.639], [-2.555, 3.613, -0.639], [-2.555, 7.227, -0.639], [0.0, 3.613, -0.639], [0.0, 7.227, -0.639], [-5.11, 2.71, 0.639], [-5.11, 6.323, 0.639], [-2.555, 2.71, 0.639], [-2.555, 6.323, 0.639], [-7.665, 2.71, 0.639], [-7.665, 6.323, 0.639], [-3.832, 5.42, 0.639], [-3.832, 1.807, 0.639], [-1.278, 5.42, 0.639], [-1.278, 1.807, 0.639], [-6.387, 5.42, 0.639], [-6.387, 1.807, 0.639], [-3.832, 4.517, 1.916], [-3.832, 0.903, 1.916], [-1.278, 4.517, 1.916], [-1.278, 0.903, 1.916], [-6.387, 4.517, 1.916], [-6.387, 0.903, 1.916], [-2.555, 0.0, 1.916], [-2.555, 3.613, 1.916], [0.0, 0.0, 1.916], [0.0, 3.613, 1.916], [-5.11, 0.0, 1.916], [-5.11, 3.613, 1.916], [-2.555, 6.323, 3.194], [-2.555, 2.71, 3.194], [0.0, 6.323, 3.194], [0.0, 2.71, 3.194], [-5.11, 6.323, 3.194], [-5.11, 2.71, 3.194], [-1.278, 1.807, 3.194], [-1.278, 5.42, 3.194], [-6.387, 1.807, 3.194], [-6.387, 5.42, 3.194], [-3.832, 1.807, 3.194], [-3.832, 5.42, 3.194], [-6.387, 4.512, 4.468], [-5.108, -0.0, 4.467], [-6.389, 0.895, 4.465], [-3.832, 0.899, 4.473], [-1.277, 0.9, 4.471], [-5.107, 3.613, 4.468], [-7.667, -0.002, 4.469], [-3.834, 4.515, 4.472], [-1.279, 4.512, 4.472], [-0.0, 3.614, 4.469], [-2.553, 0.002, 4.471], [-2.556, 3.617, 4.472], [-5.11, 6.32, 5.738], [0.0, 2.704, 5.737], [-6.389, 5.421, 5.736], [-5.109, 2.708, 5.738], [-7.67, 6.32, 5.74], [-6.385, 1.806, 5.731], [-2.554, 6.326, 5.75], [-3.828, 5.423, 5.745], [-3.827, 1.811, 5.743], [-1.279, 1.808, 5.744], [-1.282, 5.42, 5.744], [-2.553, 2.711, 5.748], [-0.003, 3.606, 6.995], [-5.105, -0.003, 6.994], [-5.104, 3.608, 6.995], [-6.387, 4.507, 7.007], [-6.389, 0.896, 7.004], [-0.004, -0.005, 6.997], [-3.831, 4.513, 7.025], [-1.281, 4.509, 7.023], [-3.828, 0.9, 7.023], [-2.555, -0.002, 7.018], [-1.282, 0.898, 7.026], [-2.557, 3.611, 7.017], [-0.008, 2.678, 8.287], [-5.104, 6.296, 8.286], [-5.105, 2.68, 8.287], [-6.389, 1.823, 8.287], [-0.006, 6.293, 8.288], [-6.386, 5.437, 8.29], [-3.833, 5.426, 8.316], [-1.277, 5.424, 8.314], [-3.832, 1.812, 8.315], [-1.278, 1.808, 8.318], [-2.555, 6.314, 8.334], [-2.554, 2.7, 8.334], [-6.389, 0.836, 9.439], [-6.388, 4.446, 9.438], [-7.65, 3.684, 9.433], [-5.129, 0.073, 9.433], [-5.127, 3.684, 9.434], [-7.648, 0.071, 9.435], [-2.557, 3.719, 9.524], [-2.557, 0.104, 9.524], [-3.866, 4.495, 9.553], [-1.247, 4.495, 9.554], [-1.246, 0.877, 9.557], [-3.866, 0.882, 9.553], [-6.387, 3.529, 11.3], [-6.387, 7.143, 11.3], [-0.718, 5.308, 11.457], [-4.394, 1.692, 11.453], [-0.718, 1.694, 11.457], [-4.394, 5.305, 11.453], [-2.555, 3.449, 11.668], [-2.556, 7.062, 11.668], [-6.391, 5.339, 13.294], [-6.391, 1.726, 13.294], [-0.624, 3.482, 13.42], [-0.624, 7.095, 13.42], [-4.494, 7.095, 13.408], [-4.494, 3.482, 13.408], [-2.559, 1.666, 13.496], [-2.559, 5.279, 13.496], [-0.637, 5.312, 15.362], [-6.392, 3.485, 15.307], [-4.485, 5.31, 15.334], [-2.56, 3.492, 15.387], [-0.637, 1.699, 15.362], [-6.392, 7.099, 15.307], [-4.485, 1.696, 15.334], [-2.56, 7.106, 15.387], [-0.645, 3.494, 17.31], [-6.391, 1.687, 17.27], [-4.476, 3.495, 17.268], [-2.561, 1.688, 17.313], [-0.645, 7.107, 17.31], [-6.391, 5.3, 17.27], [-4.476, 7.108, 17.268], [-2.561, 5.301, 17.313], [-0.645, 1.678, 19.275], [-6.401, 7.118, 19.218], [-4.477, 1.685, 19.194], [-2.552, 7.116, 19.245], [-0.645, 5.292, 19.274], [-6.401, 3.505, 19.218], [-4.477, 5.298, 19.194], [-2.552, 3.503, 19.245]]}, "structure_relaxed_in_r2scan": {"lattice_angstrom": [[0.0, 7.227, 0.0], [-7.665, 0.0, 0.0], [-3.179, -3.634, 34.625]], "species": ["Rh", "Rh", "Rh", "Rh", "Rh", "Rh", "Rh", "Rh", "Rh", "Rh", "Rh", "Rh", "Rh", "Rh", "Rh", "Rh", "N", "N", "N", "N", "B", "B", "B", "B", "B", "B", "N", "N", "N", "N", "B", "B", "B", "B", "B", "N", "B", "N", "N", "N", "N", "B", "N", "N", "N", "B", "N", "B", "N", "B", "B", "B", "B", "B", "N", "B", "B", "N", "N", "B", "N", "N", "N", "B", "B", "B", "N", "N", "B", "B", "N", "B", "N", "N", "B", "N", "N", "N", "N", "N", "N", "N", "B", "B", "B", "B", "B", "B", "N", "N", "N", "N", "N", "N", "B", "B", "B", "B", "B", "B", "N", "N", "N", "N", "N", "N", "B", "B", "B", "B", "B", "B", "N", "N", "N", "N", "N", "N", "B", "B", "B", "B", "B", "B", "N", "N", "N", "N", "N", "N", "B", "B", "B", "B", "B", "B", "N", "N", "N", "N", "N", "N", "B", "B", "B", "B", "B", "B", "N", "B", "N", "N", "N", "B", "B", "N", "N", "B", "B", "B", "N", "N", "B", "N", "N", "B", "N", "B", "B", "B", "B", "N", "B", "B", "B", "N", "N", "B", "N", "N", "N", "B", "N", "B", "N", "N", "N", "B", "N", "B", "B", "B", "B", "B", "N", "N", "N", "N", "B", "B", "B", "B", "B", "B", "N", "N", "N", "N", "Rh", "Rh", "Rh", "Rh", "Rh", "Rh", "Rh", "Rh", "Rh", "Rh", "Rh", "Rh", "Rh", "Rh", "Rh", "Rh", "Rh", "Rh", "Rh", "Rh", "Rh", "Rh", "Rh", "Rh", "Rh", "Rh", "Rh", "Rh", "Rh", "Rh", "Rh", "Rh", "Rh", "Rh", "Rh", "Rh", "Rh", "Rh", "Rh", "Rh"], "cartesian_positions_angstrom": [[-1.281, 7.157, -13.5], [-1.281, 3.543, -13.501], [-3.207, 5.359, -13.431], [-3.207, 1.746, -13.431], [-7.012, 1.744, -13.421], [-7.012, 5.358, -13.421], [-5.108, 3.588, -13.349], [-5.108, 7.201, -13.349], [-1.277, 5.315, -11.676], [-1.277, 1.702, -11.676], [-3.122, 3.586, -11.428], [-7.095, 3.583, -11.427], [-3.122, 7.199, -11.428], [-7.096, 7.196, -11.427], [-5.114, 1.778, -11.391], [-5.115, 5.392, -11.391], [-7.632, 6.307, -9.538], [-7.634, 2.696, -9.539], [-2.578, 2.698, -9.538], [-2.578, 6.309, -9.54], [-1.273, 5.526, -9.537], [-1.274, 1.913, -9.537], [-3.834, 1.873, -9.453], [-3.834, 5.486, -9.455], [-6.376, 1.875, -9.453], [-6.376, 5.485, -9.452], [-5.104, 2.63, -9.481], [-5.105, 6.24, -9.48], [-1.274, 0.907, -8.336], [-1.268, 4.522, -8.333], [0.004, 0.015, -8.318], [-2.55, 0.013, -8.317], [0.005, 3.625, -8.316], [-2.546, 3.631, -8.317], [-5.105, 0.018, -8.317], [-3.823, 0.88, -8.295], [-5.101, 3.632, -8.316], [-6.386, 0.881, -8.297], [-3.82, 4.497, -8.295], [-6.386, 4.491, -8.295], [0.004, 2.711, -7.019], [-1.27, 5.426, -7.034], [-2.543, 6.324, -7.019], [0.001, 6.326, -7.021], [-2.542, 2.712, -7.022], [-1.269, 1.813, -7.038], [-5.103, 6.328, -7.015], [-3.822, 1.811, -7.015], [-5.106, 2.713, -7.015], [-6.386, 1.807, -7.014], [-6.386, 5.426, -7.016], [-3.822, 5.423, -7.011], [0.003, 3.619, -5.753], [-0.001, 0.004, -5.752], [-1.272, 4.523, -5.755], [-2.545, 3.616, -5.751], [-2.544, 0.006, -5.749], [-1.271, 0.913, -5.757], [-6.38, 4.52, -5.745], [-5.104, 3.618, -5.741], [-3.826, 4.518, -5.738], [-6.386, 0.906, -5.74], [-3.827, 0.905, -5.742], [-5.107, 0.006, -5.74], [-1.275, 5.416, -4.473], [-1.274, 1.803, -4.473], [-0.001, 6.323, -4.471], [-0.002, 2.713, -4.472], [-6.386, 5.419, -4.469], [-6.386, 1.81, -4.466], [-2.549, 2.71, -4.47], [-3.83, 5.423, -4.465], [-2.549, 6.322, -4.47], [-5.106, 2.71, -4.469], [-3.829, 1.807, -4.467], [-5.109, 6.323, -4.469], [-1.278, 4.517, -3.194], [-1.278, 0.903, -3.194], [-6.387, 4.517, -3.194], [-6.387, 0.903, -3.194], [-3.832, 4.517, -3.194], [-3.832, 0.903, -3.194], [0.0, 0.0, -3.194], [0.0, 3.613, -3.194], [-5.11, 0.0, -3.194], [-5.11, 3.613, -3.194], [-2.555, 0.0, -3.194], [-2.555, 3.613, -3.194], [0.0, 6.323, -1.916], [0.0, 2.71, -1.916], [-5.11, 6.323, -1.916], [-5.11, 2.71, -1.916], [-2.555, 6.323, -1.916], [-2.555, 2.71, -1.916], [-6.387, 1.807, -1.916], [-6.387, 5.42, -1.916], [-3.832, 1.807, -1.916], [-3.832, 5.42, -1.916], [-1.278, 1.807, -1.916], [-1.278, 5.42, -1.916], [-6.387, 0.903, -0.639], [-6.387, 4.517, -0.639], [-3.832, 0.903, -0.639], [-3.832, 4.517, -0.639], [-1.278, 0.903, -0.639], [-1.278, 4.517, -0.639], [-5.11, 3.613, -0.639], [-5.11, 7.227, -0.639], [-2.555, 3.613, -0.639], [-2.555, 7.227, -0.639], [0.0, 3.613, -0.639], [0.0, 7.227, -0.639], [-5.11, 2.71, 0.639], [-5.11, 6.323, 0.639], [-2.555, 2.71, 0.639], [-2.555, 6.323, 0.639], [-7.665, 2.71, 0.639], [-7.665, 6.323, 0.639], [-3.832, 5.42, 0.639], [-3.832, 1.807, 0.639], [-1.278, 5.42, 0.639], [-1.278, 1.807, 0.639], [-6.387, 5.42, 0.639], [-6.387, 1.807, 0.639], [-3.832, 4.517, 1.916], [-3.832, 0.903, 1.916], [-1.278, 4.517, 1.916], [-1.278, 0.903, 1.916], [-6.387, 4.517, 1.916], [-6.387, 0.903, 1.916], [-2.555, 0.0, 1.916], [-2.555, 3.613, 1.916], [0.0, 0.0, 1.916], [0.0, 3.613, 1.916], [-5.11, 0.0, 1.916], [-5.11, 3.613, 1.916], [-2.555, 6.323, 3.194], [-2.555, 2.71, 3.194], [0.0, 6.323, 3.194], [0.0, 2.71, 3.194], [-5.11, 6.323, 3.194], [-5.11, 2.71, 3.194], [-1.278, 1.807, 3.194], [-1.278, 5.42, 3.194], [-6.387, 1.807, 3.194], [-6.387, 5.42, 3.194], [-3.832, 1.807, 3.194], [-3.832, 5.42, 3.194], [-6.39, 4.516, 4.469], [-5.108, -0.001, 4.468], [-6.387, 0.901, 4.468], [-3.827, 0.899, 4.467], [-1.278, 0.902, 4.468], [-5.111, 3.614, 4.466], [-7.666, -0.002, 4.469], [-3.829, 4.513, 4.466], [-1.281, 4.514, 4.469], [-0.002, 3.611, 4.469], [-2.552, -0.005, 4.472], [-2.555, 3.607, 4.473], [-5.108, 6.314, 5.737], [-0.0, 2.702, 5.739], [-6.39, 5.419, 5.745], [-5.107, 2.707, 5.737], [-7.669, 6.318, 5.742], [-6.384, 1.805, 5.744], [-2.554, 6.318, 5.749], [-3.828, 5.412, 5.752], [-3.828, 1.803, 5.75], [-1.278, 1.798, 5.754], [-1.281, 5.413, 5.754], [-2.551, 2.704, 5.75], [-0.007, 3.61, 7.012], [-5.102, -0.003, 7.008], [-5.107, 3.613, 7.01], [-6.39, 4.514, 7.016], [-6.383, 0.901, 7.016], [-0.001, -0.0, 7.013], [-3.829, 4.511, 7.025], [-1.282, 4.514, 7.027], [-3.826, 0.901, 7.023], [-2.553, 0.002, 7.027], [-1.28, 0.9, 7.029], [-2.554, 3.615, 7.027], [-0.001, 2.683, 8.297], [-5.104, 6.299, 8.295], [-5.102, 2.687, 8.296], [-6.384, 1.82, 8.315], [-0.006, 6.299, 8.297], [-6.388, 5.434, 8.315], [-3.832, 5.43, 8.318], [-1.28, 5.432, 8.321], [-3.829, 1.818, 8.318], [-1.275, 1.818, 8.322], [-2.556, 6.324, 8.329], [-2.551, 2.71, 8.33], [-6.386, 0.815, 9.479], [-6.387, 4.429, 9.479], [-7.658, 3.676, 9.454], [-5.114, 0.063, 9.453], [-5.114, 3.678, 9.454], [-7.657, 0.062, 9.456], [-2.554, 3.712, 9.536], [-2.554, 0.1, 9.535], [-3.857, 4.499, 9.538], [-1.25, 4.497, 9.54], [-1.249, 0.883, 9.54], [-3.858, 0.885, 9.538], [-6.378, 3.568, 11.387], [-6.378, 7.181, 11.387], [-0.706, 5.376, 11.433], [-4.396, 1.76, 11.432], [-0.705, 1.763, 11.433], [-4.396, 5.373, 11.432], [-2.55, 3.492, 11.676], [-2.55, 7.106, 11.676], [-6.384, 5.378, 13.347], [-6.384, 1.765, 13.347], [-0.621, 3.535, 13.432], [-0.621, 7.149, 13.432], [-4.48, 7.147, 13.423], [-4.48, 3.534, 13.423], [-2.546, 1.719, 13.502], [-2.546, 5.332, 13.502], [-0.62, 5.363, 15.374], [-6.381, 3.523, 15.338], [-4.48, 5.356, 15.354], [-2.551, 3.535, 15.39], [-0.62, 1.75, 15.374], [-6.381, 7.137, 15.338], [-4.48, 1.742, 15.354], [-2.551, 7.148, 15.39], [-0.633, 3.542, 17.321], [-6.374, 1.736, 17.304], [-4.461, 3.545, 17.287], [-2.547, 1.738, 17.338], [-0.633, 7.156, 17.321], [-6.374, 5.349, 17.304], [-4.461, 7.158, 17.287], [-2.547, 5.351, 17.338], [-0.626, 1.715, 19.286], [-6.386, 7.168, 19.251], [-4.455, 1.727, 19.235], [-2.527, 7.161, 19.272], [-0.626, 5.328, 19.286], [-6.386, 3.555, 19.251], [-4.455, 5.34, 19.235], [-2.527, 3.547, 19.272]]}}, {"contact_face": "(100)", "contact_strains_percent": [6.3, 0.2], "area_angstrom2": 46.2, "formula": "B80N80Rh42", "electron_barrier_eV": 3.29, "hole_barrier_eV": 2.49, "interface_energy_J_per_m2": 3.84, "k_mesh": [4, 4, 1], "largest_force_eV_per_angstrom": 0.3, "relaxation_settled": true, "thickest_mixed_layer_angstrom": 0.0, "contact_atoms": 42, "contact_atoms_over_3.6_angstrom_from_the_semiconductors": 30, "structure_from_the_learned_potential": {"lattice_angstrom": [[-5.11, 3.613, 0.0], [-2.555, -7.227, 0.0], [1.258, -1.793, 33.911]], "species": ["Rh", "Rh", "Rh", "Rh", "Rh", "Rh", "Rh", "Rh", "Rh", "Rh", "Rh", "Rh", "N", "B", "N", "N", "B", "N", "N", "B", "B", "B", "N", "B", "B", "B", "B", "N", "N", "N", "B", "N", "N", "N", "N", "N", "B", "N", "B", "B", "B", "B", "B", "B", "B", "B", "B", "N", "N", "N", "N", "N", "N", "B", "B", "B", "N", "N", "B", "N", "B", "N", "N", "N", "N", "N", "N", "B", "B", "B", "B", "B", "N", "N", "N", "N", "N", "B", "B", "B", "B", "B", "N", "N", "N", "N", "N", "B", "B", "B", "B", "B", "N", "N", "N", "N", "N", "B", "B", "B", "B", "B", "N", "N", "N", "N", "N", "B", "B", "B", "B", "B", "N", "N", "N", "N", "N", "B", "B", "B", "B", "B", "N", "N", "N", "N", "B", "N", "B", "B", "B", "B", "N", "N", "N", "N", "B", "B", "B", "B", "N", "B", "B", "B", "B", "B", "N", "N", "N", "N", "B", "N", "B", "N", "N", "N", "B", "N", "B", "B", "B", "N", "B", "B", "N", "B", "N", "N", "B", "N", "B", "N", "Rh", "Rh", "Rh", "Rh", "Rh", "Rh", "Rh", "Rh", "Rh", "Rh", "Rh", "Rh", "Rh", "Rh", "Rh", "Rh", "Rh", "Rh", "Rh", "Rh", "Rh", "Rh", "Rh", "Rh", "Rh", "Rh", "Rh", "Rh", "Rh", "Rh"], "cartesian_positions_angstrom": [[-4.478, -3.791, -13.314], [-5.721, -1.36, -13.311], [-1.79, -2.546, -13.282], [-3.125, -6.177, -13.257], [-3.025, -0.062, -13.179], [-4.517, 2.24, -13.154], [-3.79, -2.01, -11.639], [-2.506, -4.298, -11.552], [-6.284, -2.986, -11.417], [-4.999, -5.51, -11.357], [-1.273, -0.748, -11.304], [-5.039, 0.366, -11.31], [-5.103, -0.912, -9.548], [-6.366, -1.77, -9.545], [-2.56, -4.596, -9.525], [-5.111, 2.669, -9.514], [-3.82, -1.717, -9.525], [-2.509, -0.963, -9.507], [-5.129, -4.575, -9.487], [-3.841, 1.857, -9.488], [-3.856, -5.343, -9.442], [-1.252, -1.724, -9.365], [-3.826, -2.724, -8.334], [-5.105, -3.592, -8.312], [-2.556, -3.622, -8.316], [-2.542, -7.214, -8.302], [-2.546, 0.001, -8.3], [-6.372, -2.722, -8.305], [-3.837, 0.866, -8.303], [-3.829, -6.349, -8.298], [-5.1, -0.027, -8.293], [-1.268, -2.765, -8.301], [-5.104, -4.518, -7.024], [-5.106, 2.705, -7.017], [-2.55, -0.915, -7.016], [-2.554, -4.519, -7.023], [-3.825, 1.805, -7.01], [-5.102, -0.916, -7.013], [-3.828, -1.814, -7.015], [-6.382, -1.807, -7.006], [-3.826, -5.417, -7.0], [-1.272, -1.815, -6.997], [-2.545, -0.007, -5.737], [-5.104, -3.62, -5.743], [-5.102, -0.011, -5.74], [-2.548, -3.622, -5.743], [-2.55, -7.229, -5.741], [-3.828, 0.895, -5.74], [-3.825, -2.722, -5.748], [-6.384, -2.718, -5.74], [-1.27, -2.721, -5.741], [-3.827, -6.327, -5.74], [-2.548, -0.913, -4.466], [-6.383, -1.808, -4.464], [-3.827, -1.81, -4.468], [-3.826, 1.804, -4.461], [-5.106, -4.523, -4.469], [-5.105, -0.91, -4.47], [-3.828, -5.422, -4.464], [-2.552, -4.522, -4.472], [-1.27, -1.813, -4.464], [-5.104, 2.704, -4.473], [-3.832, -2.71, -3.194], [-3.832, 0.903, -3.194], [-1.278, -2.71, -3.194], [-3.832, -6.323, -3.194], [-6.387, -2.71, -3.194], [-2.555, 0.0, -3.194], [-5.11, -3.613, -3.194], [0.0, 0.0, -3.194], [-2.555, -3.613, -3.194], [-5.11, 0.0, -3.194], [-2.555, -0.903, -1.916], [-5.11, -4.517, -1.916], [-5.11, 2.71, -1.916], [-2.555, -4.517, -1.916], [-5.11, -0.903, -1.916], [-3.832, -5.42, -1.916], [-3.832, -1.807, -1.916], [-6.387, -1.807, -1.916], [-1.278, -1.807, -1.916], [-3.832, 1.807, -1.916], [-3.832, -6.323, -0.639], [-3.832, -2.71, -0.639], [-6.387, -2.71, -0.639], [-1.278, -2.71, -0.639], [-3.832, 0.903, -0.639], [-2.555, -3.613, -0.639], [-2.555, 0.0, -0.639], [-5.11, 0.0, -0.639], [-2.555, -7.227, -0.639], [-5.11, -3.613, -0.639], [-2.555, -4.517, 0.639], [-2.555, -0.903, 0.639], [-5.11, -0.903, 0.639], [-5.11, 2.71, 0.639], [-5.11, -4.517, 0.639], [-1.278, -1.807, 0.639], [-3.832, -5.42, 0.639], [-3.832, 1.807, 0.639], [-6.387, -1.807, 0.639], [-3.832, -1.807, 0.639], [-1.278, -2.71, 1.916], [-3.832, -6.323, 1.916], [-3.832, 0.903, 1.916], [-6.387, -2.71, 1.916], [-3.832, -2.71, 1.916], [-2.555, -7.227, 1.916], [-2.555, -3.613, 1.916], [-5.11, -3.613, 1.916], [-5.11, 0.0, 1.916], [-2.555, 0.0, 1.916], [-5.11, 2.71, 3.194], [-2.555, -4.517, 3.194], [-5.11, -4.517, 3.194], [-5.11, -0.903, 3.194], [-2.555, -0.903, 3.194], [-6.387, -1.807, 3.194], [-1.278, -1.807, 3.194], [-3.832, -1.807, 3.194], [-3.832, 1.807, 3.194], [-3.832, -5.42, 3.194], [-3.832, 0.9, 4.47], [-1.277, -2.716, 4.469], [-6.386, -2.713, 4.471], [-3.835, -2.712, 4.471], [-2.554, 0.0, 4.464], [-3.834, -6.326, 4.472], [-2.554, -7.225, 4.465], [-5.11, -3.614, 4.464], [-5.107, -0.002, 4.466], [-2.557, -3.612, 4.466], [-5.114, -0.909, 5.742], [-5.113, -4.513, 5.745], [-2.555, -0.91, 5.743], [-5.115, 2.708, 5.743], [-3.833, 1.809, 5.737], [-3.836, -1.811, 5.739], [-3.838, -5.42, 5.742], [-1.276, -1.814, 5.74], [-2.561, -4.519, 5.748], [-6.394, -1.809, 5.742], [-5.116, -0.001, 6.995], [-5.117, -3.603, 7.012], [-2.561, -0.0, 7.014], [-2.563, -7.217, 6.999], [-3.838, 0.904, 7.013], [-3.836, -2.714, 7.013], [-6.402, -2.707, 7.023], [-1.284, -2.715, 7.018], [-2.562, -3.608, 7.01], [-3.841, -6.32, 7.02], [-3.836, -1.818, 8.293], [-5.118, -0.945, 8.303], [-2.566, -0.933, 8.307], [-5.111, -4.518, 8.308], [-3.834, 1.83, 8.296], [-5.121, 2.692, 8.293], [-1.28, -1.798, 8.302], [-6.406, -1.8, 8.31], [-3.844, -5.39, 8.313], [-2.566, -4.517, 8.325], [-5.101, 0.088, 9.373], [-2.588, -7.145, 9.44], [-1.304, 0.852, 9.489], [-2.574, 0.061, 9.489], [-3.849, 0.869, 9.507], [-1.245, -2.761, 9.509], [-2.56, -3.513, 9.523], [-6.41, -2.768, 9.523], [-5.106, -3.561, 9.546], [-3.842, -2.702, 9.55], [-3.775, -1.427, 11.311], [-5.116, 1.069, 11.307], [-1.177, -0.076, 11.354], [-5.022, -4.778, 11.415], [-6.354, -2.478, 11.551], [-2.529, -3.803, 11.639], [-3.256, 0.447, 13.154], [-1.762, -1.856, 13.177], [-4.42, 2.87, 13.259], [-5.641, -0.726, 13.285], [-4.465, -3.154, 13.312], [-3.219, -5.583, 13.316], [-5.096, -4.955, 15.116], [-1.258, -0.139, 15.111], [-5.062, 1.09, 15.095], [-3.751, -1.324, 15.089], [-2.488, -3.738, 15.072], [-6.354, -2.527, 15.109], [-3.151, 0.489, 16.956], [-1.874, -1.964, 16.955], [-5.702, -0.733, 16.956], [-4.4, -3.118, 16.954], [-3.163, -5.536, 16.956], [-4.449, 2.9, 16.955], [-3.755, -1.324, 18.821], [-2.489, -3.74, 18.838], [-6.354, -2.528, 18.803], [-5.096, -4.953, 18.795], [-1.26, -0.139, 18.8], [-5.061, 1.091, 18.817]]}, "structure_relaxed_in_r2scan": {"lattice_angstrom": [[-5.11, 3.613, 0.0], [-2.555, -7.227, 0.0], [1.272, -1.782, 33.845]], "species": ["Rh", "Rh", "Rh", "Rh", "Rh", "Rh", "Rh", "Rh", "Rh", "Rh", "Rh", "Rh", "N", "B", "N", "N", "B", "N", "N", "B", "B", "B", "N", "B", "B", "B", "B", "N", "N", "N", "B", "N", "N", "N", "N", "N", "B", "N", "B", "B", "B", "B", "B", "B", "B", "B", "B", "N", "N", "N", "N", "N", "N", "B", "B", "B", "N", "N", "B", "N", "B", "N", "N", "N", "N", "N", "N", "B", "B", "B", "B", "B", "N", "N", "N", "N", "N", "B", "B", "B", "B", "B", "N", "N", "N", "N", "N", "B", "B", "B", "B", "B", "N", "N", "N", "N", "N", "B", "B", "B", "B", "B", "N", "N", "N", "N", "N", "B", "B", "B", "B", "B", "N", "N", "N", "N", "N", "B", "B", "B", "B", "B", "N", "N", "N", "N", "B", "N", "B", "B", "B", "B", "N", "N", "N", "N", "B", "B", "B", "B", "N", "B", "B", "B", "B", "B", "N", "N", "N", "N", "B", "N", "B", "N", "N", "N", "B", "N", "B", "B", "B", "N", "B", "B", "N", "B", "N", "N", "B", "N", "B", "N", "Rh", "Rh", "Rh", "Rh", "Rh", "Rh", "Rh", "Rh", "Rh", "Rh", "Rh", "Rh", "Rh", "Rh", "Rh", "Rh", "Rh", "Rh", "Rh", "Rh", "Rh", "Rh", "Rh", "Rh", "Rh", "Rh", "Rh", "Rh", "Rh", "Rh"], "cartesian_positions_angstrom": [[-4.425, -3.822, -13.278], [-5.736, -1.414, -13.27], [-1.786, -2.586, -13.255], [-3.119, -6.226, -13.241], [-3.044, -0.103, -13.212], [-4.472, 2.205, -13.174], [-3.783, -2.012, -11.624], [-2.492, -4.348, -11.524], [-6.249, -3.068, -11.366], [-4.994, -5.596, -11.37], [-1.27, -0.773, -11.332], [-5.103, 0.346, -11.328], [-5.103, -0.882, -9.537], [-6.376, -1.748, -9.541], [-2.571, -4.564, -9.513], [-5.118, 2.668, -9.509], [-3.825, -1.71, -9.518], [-2.504, -0.97, -9.515], [-5.151, -4.557, -9.526], [-3.847, 1.854, -9.49], [-3.86, -5.325, -9.467], [-1.254, -1.754, -9.393], [-3.837, -2.719, -8.325], [-5.122, -3.583, -8.324], [-2.56, -3.602, -8.315], [-2.557, -7.203, -8.312], [-2.554, 0.012, -8.316], [-6.387, -2.716, -8.296], [-3.835, 0.889, -8.294], [-3.844, -6.333, -8.311], [-5.107, 0.004, -8.291], [-1.276, -2.744, -8.279], [-5.116, -4.51, -7.023], [-5.119, 2.706, -7.02], [-2.558, -0.902, -7.012], [-2.555, -4.517, -7.016], [-3.836, 1.814, -7.013], [-5.108, -0.909, -7.008], [-3.832, -1.807, -7.023], [-6.386, -1.806, -7.017], [-3.837, -5.411, -7.016], [-1.286, -1.803, -7.0], [-2.557, 0.003, -5.74], [-5.112, -3.607, -5.748], [-5.112, 0.002, -5.738], [-2.559, -3.617, -5.74], [-2.559, -7.232, -5.745], [-3.832, 0.902, -5.746], [-3.831, -2.712, -5.752], [-6.396, -2.713, -5.742], [-1.285, -2.708, -5.741], [-3.834, -6.323, -5.745], [-2.559, -0.906, -4.469], [-6.389, -1.806, -4.47], [-3.833, -1.812, -4.473], [-3.835, 1.806, -4.471], [-5.116, -4.514, -4.472], [-5.107, -0.908, -4.465], [-3.838, -5.417, -4.469], [-2.558, -4.521, -4.464], [-1.278, -1.804, -4.465], [-5.111, 2.71, -4.464], [-3.832, -2.71, -3.194], [-3.832, 0.903, -3.194], [-1.278, -2.71, -3.194], [-3.832, -6.323, -3.194], [-6.387, -2.71, -3.194], [-2.555, 0.0, -3.194], [-5.11, -3.613, -3.194], [0.0, 0.0, -3.194], [-2.555, -3.613, -3.194], [-5.11, 0.0, -3.194], [-2.555, -0.903, -1.916], [-5.11, -4.517, -1.916], [-5.11, 2.71, -1.916], [-2.555, -4.517, -1.916], [-5.11, -0.903, -1.916], [-3.832, -5.42, -1.916], [-3.832, -1.807, -1.916], [-6.387, -1.807, -1.916], [-1.278, -1.807, -1.916], [-3.832, 1.807, -1.916], [-3.832, -6.323, -0.639], [-3.832, -2.71, -0.639], [-6.387, -2.71, -0.639], [-1.278, -2.71, -0.639], [-3.832, 0.903, -0.639], [-2.555, -3.613, -0.639], [-2.555, 0.0, -0.639], [-5.11, 0.0, -0.639], [-2.555, -7.227, -0.639], [-5.11, -3.613, -0.639], [-2.555, -4.517, 0.639], [-2.555, -0.903, 0.639], [-5.11, -0.903, 0.639], [-5.11, 2.71, 0.639], [-5.11, -4.517, 0.639], [-1.278, -1.807, 0.639], [-3.832, -5.42, 0.639], [-3.832, 1.807, 0.639], [-6.387, -1.807, 0.639], [-3.832, -1.807, 0.639], [-1.278, -2.71, 1.916], [-3.832, -6.323, 1.916], [-3.832, 0.903, 1.916], [-6.387, -2.71, 1.916], [-3.832, -2.71, 1.916], [-2.555, -7.227, 1.916], [-2.555, -3.613, 1.916], [-5.11, -3.613, 1.916], [-5.11, 0.0, 1.916], [-2.555, 0.0, 1.916], [-5.11, 2.71, 3.194], [-2.555, -4.517, 3.194], [-5.11, -4.517, 3.194], [-5.11, -0.903, 3.194], [-2.555, -0.903, 3.194], [-6.387, -1.807, 3.194], [-1.278, -1.807, 3.194], [-3.832, -1.807, 3.194], [-3.832, 1.807, 3.194], [-3.832, -5.42, 3.194], [-3.832, 0.907, 4.468], [-1.272, -2.708, 4.469], [-6.387, -2.707, 4.47], [-3.831, -2.716, 4.463], [-2.557, -0.001, 4.472], [-3.835, -6.324, 4.467], [-2.554, -7.223, 4.468], [-5.112, -3.615, 4.473], [-5.107, -0.0, 4.467], [-2.549, -3.61, 4.468], [-5.111, -0.911, 5.738], [-5.107, -4.522, 5.747], [-2.547, -0.903, 5.746], [-5.109, 2.706, 5.741], [-3.828, 1.804, 5.75], [-3.824, -1.807, 5.736], [-3.827, -5.42, 5.748], [-1.277, -1.808, 5.747], [-2.549, -4.516, 5.742], [-6.39, -1.812, 5.751], [-5.102, -0.001, 6.996], [-5.108, -3.616, 7.02], [-2.548, 0.0, 7.017], [-2.559, -7.224, 7.014], [-3.826, 0.9, 7.021], [-3.826, -2.723, 7.005], [-6.388, -2.716, 7.026], [-1.266, -2.714, 7.022], [-2.545, -3.618, 7.021], [-3.834, -6.319, 7.027], [-3.824, -1.805, 8.286], [-5.1, -0.934, 8.282], [-2.55, -0.924, 8.3], [-5.104, -4.52, 8.301], [-3.822, 1.828, 8.313], [-5.102, 2.7, 8.311], [-1.261, -1.791, 8.32], [-6.386, -1.79, 8.316], [-3.836, -5.382, 8.321], [-2.551, -4.52, 8.33], [-5.079, 0.057, 9.397], [-2.58, -7.122, 9.458], [-1.316, 0.87, 9.519], [-2.566, 0.053, 9.489], [-3.835, 0.869, 9.515], [-1.223, -2.776, 9.518], [-2.543, -3.516, 9.52], [-6.395, -2.756, 9.51], [-5.093, -3.555, 9.545], [-3.82, -2.689, 9.536], [-3.832, -1.439, 11.32], [-5.102, 1.061, 11.332], [-1.162, -0.148, 11.37], [-4.981, -4.854, 11.379], [-6.329, -2.519, 11.523], [-2.509, -3.797, 11.625], [-3.199, 0.419, 13.175], [-1.77, -1.886, 13.212], [-4.405, 2.831, 13.243], [-5.625, -0.756, 13.254], [-4.462, -3.195, 13.27], [-3.15, -5.604, 13.28], [-5.065, -4.989, 15.088], [-1.214, -0.162, 15.082], [-5.043, 1.049, 15.073], [-3.75, -1.361, 15.062], [-2.476, -3.77, 15.063], [-6.327, -2.564, 15.072], [-3.117, 0.454, 16.923], [-1.849, -1.988, 16.923], [-5.684, -0.769, 16.923], [-4.381, -3.157, 16.923], [-3.143, -5.562, 16.922], [-4.421, 2.864, 16.922], [-3.75, -1.36, 18.783], [-2.477, -3.77, 18.784], [-6.33, -2.564, 18.773], [-5.066, -4.989, 18.758], [-1.214, -0.161, 18.763], [-5.043, 1.05, 18.773]]}}, {"contact_face": "(100)", "contact_strains_percent": [0.9, -4.9], "area_angstrom2": 55.4, "formula": "B96N96Rh56", "electron_barrier_eV": 3.05, "hole_barrier_eV": 2.73, "interface_energy_J_per_m2": 3.74, "k_mesh": [6, 4, 1], "largest_force_eV_per_angstrom": 0.133, "relaxation_settled": false, "thickest_mixed_layer_angstrom": 0.0, "contact_atoms": 56, "contact_atoms_over_3.6_angstrom_from_the_semiconductors": 40, "structure_from_the_learned_potential": {"lattice_angstrom": [[5.11, 0.0, 0.0], [0.0, 10.84, 0.0], [0.983, -5.426, 34.541]], "species": ["Rh", "Rh", "Rh", "Rh", "Rh", "Rh", "Rh", "Rh", "Rh", "Rh", "Rh", "Rh", "Rh", "Rh", "Rh", "Rh", "N", "N", "B", "B", "N", "N", "B", "B", "N", "N", "B", "B", "N", "B", "N", "B", "N", "B", "N", "B", "B", "N", "N", "B", "N", "N", "N", "B", "B", "N", "B", "N", "B", "N", "B", "B", "B", "B", "B", "N", "N", "N", "B", "B", "N", "B", "N", "N", "B", "B", "B", "N", "N", "B", "N", "B", "B", "N", "N", "N", "N", "N", "N", "N", "N", "N", "B", "B", "B", "B", "B", "B", "N", "N", "N", "N", "N", "N", "B", "B", "B", "B", "B", "B", "N", "N", "N", "N", "N", "N", "B", "B", "B", "B", "B", "B", "N", "N", "N", "N", "N", "N", "B", "B", "B", "B", "B", "B", "N", "N", "N", "N", "N", "N", "B", "B", "B", "B", "B", "B", "N", "N", "N", "N", "N", "N", "B", "B", "B", "B", "B", "B", "B", "B", "N", "N", "N", "N", "B", "N", "B", "B", "B", "N", "N", "N", "B", "B", "N", "N", "B", "B", "N", "N", "B", "B", "B", "B", "N", "N", "N", "N", "B", "B", "B", "B", "N", "N", "B", "N", "N", "B", "B", "N", "B", "B", "N", "N", "B", "N", "B", "B", "N", "B", "N", "B", "N", "N", "B", "B", "N", "N", "Rh", "Rh", "Rh", "Rh", "Rh", "Rh", "Rh", "Rh", "Rh", "Rh", "Rh", "Rh", "Rh", "Rh", "Rh", "Rh", "Rh", "Rh", "Rh", "Rh", "Rh", "Rh", "Rh", "Rh", "Rh", "Rh", "Rh", "Rh", "Rh", "Rh", "Rh", "Rh", "Rh", "Rh", "Rh", "Rh", "Rh", "Rh", "Rh", "Rh"], "cartesian_positions_angstrom": [[1.398, 10.771, -13.484], [4.004, 2.651, -13.428], [3.957, 10.794, -13.425], [1.38, 8.084, -13.41], [3.94, 8.082, -13.409], [1.45, 2.646, -13.378], [3.935, 5.305, -13.356], [1.4, 5.31, -13.349], [0.094, 6.625, -11.542], [2.629, 9.594, -11.522], [0.376, 1.166, -11.501], [2.648, 6.898, -11.486], [2.934, 1.378, -11.483], [0.077, 9.267, -11.405], [0.098, 3.867, -11.37], [2.653, 4.202, -11.159], [5.109, 2.736, -9.562], [2.551, 2.741, -9.559], [1.271, 1.92, -9.546], [3.827, 1.928, -9.535], [5.109, 6.207, -9.533], [2.559, 6.266, -9.502], [3.806, 5.416, -9.492], [1.302, 5.427, -9.491], [2.561, 9.86, -9.489], [0.004, 9.885, -9.458], [3.851, 9.114, -9.415], [1.268, 9.114, -9.419], [3.836, 0.928, -8.334], [2.563, 0.04, -8.325], [1.283, 0.922, -8.341], [0.004, 7.199, -8.319], [3.836, 8.079, -8.311], [0.005, 0.048, -8.318], [1.281, 8.08, -8.316], [2.559, 7.211, -8.296], [0.005, 3.616, -8.279], [3.834, 4.482, -8.271], [1.285, 4.482, -8.28], [2.559, 3.613, -8.265], [2.552, 9.939, -7.039], [0.005, 9.941, -7.032], [0.002, 6.315, -7.018], [3.835, 9.044, -7.012], [1.279, 9.034, -7.012], [5.113, 2.709, -7.017], [3.839, 1.818, -7.007], [2.556, 2.702, -7.011], [1.278, 1.813, -7.012], [2.554, 6.319, -7.01], [3.832, 5.419, -6.995], [1.28, 5.416, -7.002], [2.555, 0.001, -5.752], [5.109, 7.229, -5.741], [-0.002, -0.001, -5.75], [1.274, 0.897, -5.755], [3.832, 0.9, -5.755], [1.275, 8.135, -5.749], [2.554, 7.229, -5.741], [2.557, 3.612, -5.732], [3.83, 8.136, -5.752], [0.003, 3.614, -5.738], [1.28, 4.519, -5.739], [3.834, 4.515, -5.738], [1.28, 1.802, -4.472], [3.834, 9.037, -4.467], [3.834, 1.802, -4.472], [5.108, 6.323, -4.471], [2.554, 9.934, -4.479], [1.277, 9.036, -4.468], [2.552, 6.325, -4.471], [1.277, 5.423, -4.463], [3.831, 5.424, -4.466], [0.0, 9.937, -4.476], [2.556, 2.7, -4.469], [0.001, 2.702, -4.473], [3.832, 4.517, -3.194], [3.832, 8.13, -3.194], [3.832, 0.903, -3.194], [1.278, 4.517, -3.194], [1.278, 8.13, -3.194], [1.278, 0.903, -3.194], [0.0, 7.227, -3.194], [0.0, 0.0, -3.194], [0.0, 3.613, -3.194], [2.555, 7.227, -3.194], [2.555, 0.0, -3.194], [2.555, 3.613, -3.194], [0.0, 6.323, -1.916], [0.0, 9.936, -1.916], [0.0, 2.71, -1.916], [2.555, 6.323, -1.916], [2.555, 9.936, -1.916], [2.555, 2.71, -1.916], [1.278, 9.033, -1.916], [1.278, 1.807, -1.916], [1.278, 5.42, -1.916], [3.832, 9.033, -1.916], [3.832, 1.807, -1.916], [3.832, 5.42, -1.916], [1.278, 8.13, -0.639], [1.278, 0.903, -0.639], [1.278, 4.517, -0.639], [3.832, 8.13, -0.639], [3.832, 0.903, -0.639], [3.832, 4.517, -0.639], [2.555, 0.0, -0.639], [2.555, 3.613, -0.639], [2.555, 7.227, -0.639], [5.11, 0.0, -0.639], [5.11, 3.613, -0.639], [5.11, 7.227, -0.639], [2.555, 9.936, 0.639], [2.555, 2.71, 0.639], [2.555, 6.323, 0.639], [0.0, 9.936, 0.639], [0.0, 2.71, 0.639], [0.0, 6.323, 0.639], [3.832, 1.807, 0.639], [3.832, 5.42, 0.639], [3.832, 9.033, 0.639], [1.278, 1.807, 0.639], [1.278, 5.42, 0.639], [1.278, 9.033, 0.639], [3.832, 0.903, 1.916], [3.832, 4.517, 1.916], [3.832, 8.13, 1.916], [1.278, 0.903, 1.916], [1.278, 4.517, 1.916], [1.278, 8.13, 1.916], [0.0, 3.613, 1.916], [0.0, 7.227, 1.916], [0.0, 0.0, 1.916], [2.555, 3.613, 1.916], [2.555, 7.227, 1.916], [2.555, 0.0, 1.916], [0.0, 2.71, 3.194], [0.0, 6.323, 3.194], [0.0, 9.936, 3.194], [2.555, 2.71, 3.194], [2.555, 6.323, 3.194], [2.555, 9.936, 3.194], [1.278, 5.42, 3.194], [1.278, 9.033, 3.194], [1.278, 1.807, 3.194], [3.832, 5.42, 3.194], [3.832, 9.033, 3.194], [3.832, 1.807, 3.194], [2.55, -0.001, 4.467], [-0.0, 7.227, 4.469], [1.278, 8.121, 4.467], [3.829, 0.897, 4.47], [1.276, 0.901, 4.468], [3.833, 8.126, 4.466], [0.002, 3.615, 4.471], [1.279, 4.512, 4.469], [0.002, 0.0, 4.467], [2.559, 7.226, 4.469], [2.555, 3.614, 4.468], [3.831, 4.51, 4.47], [2.554, 9.929, 5.733], [0.002, 9.924, 5.735], [1.283, 9.022, 5.737], [3.83, 9.026, 5.735], [5.109, 2.707, 5.749], [-0.008, 6.321, 5.749], [1.279, 1.799, 5.746], [3.827, 1.804, 5.745], [2.556, 6.313, 5.746], [2.55, 2.712, 5.745], [1.27, 5.419, 5.743], [3.835, 5.408, 5.748], [2.55, -0.012, 6.994], [-0.003, -0.01, 6.997], [3.828, 0.887, 7.01], [3.825, 8.118, 7.012], [1.272, 0.886, 7.02], [1.278, 8.111, 7.014], [2.549, 3.612, 7.012], [-0.007, 7.227, 7.012], [0.001, 3.606, 7.017], [2.556, 7.22, 7.011], [1.271, 4.522, 7.027], [3.833, 4.513, 7.039], [3.826, 9.023, 8.268], [-0.011, 9.886, 8.268], [2.555, 9.894, 8.269], [1.275, 9.028, 8.277], [3.833, 1.786, 8.297], [2.545, 2.649, 8.316], [1.271, 1.765, 8.32], [1.269, 5.458, 8.325], [0.001, 2.654, 8.32], [-0.012, 6.335, 8.337], [3.822, 5.444, 8.338], [2.549, 6.334, 8.333], [2.534, 3.688, 9.42], [0.003, 3.687, 9.424], [1.268, 4.454, 9.462], [5.086, -0.004, 9.479], [3.82, 4.429, 9.502], [2.583, -0.006, 9.488], [3.834, 0.84, 9.505], [1.274, 0.777, 9.533], [2.556, 7.336, 9.533], [0.003, 7.333, 9.546], [3.83, 8.149, 9.559], [1.276, 8.145, 9.559], [3.705, 9.61, 11.159], [1.15, 9.277, 11.364], [1.182, 3.832, 11.403], [3.44, 6.787, 11.487], [3.724, 1.47, 11.483], [0.887, 6.575, 11.5], [3.739, 4.16, 11.525], [1.168, 1.19, 11.54], [4.969, 10.72, 13.347], [2.433, 10.717, 13.358], [4.919, 8.056, 13.378], [2.43, 2.651, 13.41], [4.99, 2.656, 13.41], [2.41, 5.367, 13.425], [2.364, 8.064, 13.427], [4.97, 5.344, 13.485], [3.681, 1.247, 15.331], [3.677, 9.408, 15.309], [3.677, 6.715, 15.339], [3.684, 3.967, 15.355], [1.127, 1.278, 15.314], [1.118, 9.433, 15.303], [1.122, 6.719, 15.349], [1.132, 3.993, 15.372], [2.396, 10.757, 17.271], [2.399, 8.077, 17.271], [2.398, 5.366, 17.27], [2.397, 2.61, 17.272], [4.954, 10.757, 17.272], [4.952, 8.078, 17.272], [4.953, 5.366, 17.271], [4.952, 2.609, 17.271], [1.123, 9.436, 19.24], [1.12, 6.721, 19.192], [1.108, 3.995, 19.168], [1.111, 1.28, 19.229], [3.674, 9.41, 19.232], [3.675, 6.715, 19.204], [3.666, 3.968, 19.186], [3.667, 1.248, 19.21]]}, "structure_relaxed_in_r2scan": {"lattice_angstrom": [[5.11, 0.0, 0.0], [0.0, 10.84, 0.0], [1.19, -5.43, 34.454]], "species": ["Rh", "Rh", "Rh", "Rh", "Rh", "Rh", "Rh", "Rh", "Rh", "Rh", "Rh", "Rh", "Rh", "Rh", "Rh", "Rh", "N", "N", "B", "B", "N", "N", "B", "B", "N", "N", "B", "B", "N", "B", "N", "B", "N", "B", "N", "B", "B", "N", "N", "B", "N", "N", "N", "B", "B", "N", "B", "N", "B", "N", "B", "B", "B", "B", "B", "N", "N", "N", "B", "B", "N", "B", "N", "N", "B", "B", "B", "N", "N", "B", "N", "B", "B", "N", "N", "N", "N", "N", "N", "N", "N", "N", "B", "B", "B", "B", "B", "B", "N", "N", "N", "N", "N", "N", "B", "B", "B", "B", "B", "B", "N", "N", "N", "N", "N", "N", "B", "B", "B", "B", "B", "B", "N", "N", "N", "N", "N", "N", "B", "B", "B", "B", "B", "B", "N", "N", "N", "N", "N", "N", "B", "B", "B", "B", "B", "B", "N", "N", "N", "N", "N", "N", "B", "B", "B", "B", "B", "B", "B", "B", "N", "N", "N", "N", "B", "N", "B", "B", "B", "N", "N", "N", "B", "B", "N", "N", "B", "B", "N", "N", "B", "B", "B", "B", "N", "N", "N", "N", "B", "B", "B", "B", "N", "N", "B", "N", "N", "B", "B", "N", "B", "B", "N", "N", "B", "N", "B", "B", "N", "B", "N", "B", "N", "N", "B", "B", "N", "N", "Rh", "Rh", "Rh", "Rh", "Rh", "Rh", "Rh", "Rh", "Rh", "Rh", "Rh", "Rh", "Rh", "Rh", "Rh", "Rh", "Rh", "Rh", "Rh", "Rh", "Rh", "Rh", "Rh", "Rh", "Rh", "Rh", "Rh", "Rh", "Rh", "Rh", "Rh", "Rh", "Rh", "Rh", "Rh", "Rh", "Rh", "Rh", "Rh", "Rh"], "cartesian_positions_angstrom": [[1.308, 10.886, -13.387], [3.87, 2.756, -13.336], [3.863, 10.888, -13.387], [1.313, 8.166, -13.372], [3.867, 8.167, -13.373], [1.315, 2.756, -13.334], [3.869, 5.415, -13.332], [1.314, 5.416, -13.334], [0.033, 6.844, -11.497], [2.591, 9.515, -11.485], [0.046, 1.348, -11.448], [2.588, 6.84, -11.496], [2.602, 1.342, -11.447], [0.036, 9.51, -11.482], [0.054, 4.142, -11.31], [2.61, 4.14, -11.302], [5.112, 2.735, -9.579], [2.558, 2.738, -9.577], [1.278, 1.92, -9.544], [3.832, 1.917, -9.543], [5.103, 6.241, -9.517], [2.55, 6.243, -9.516], [3.823, 5.423, -9.509], [1.27, 5.427, -9.51], [2.555, 9.882, -9.462], [-0.002, 9.883, -9.46], [3.831, 9.125, -9.422], [1.275, 9.127, -9.424], [3.833, 0.929, -8.328], [2.552, 0.056, -8.324], [1.277, 0.934, -8.328], [-0.002, 7.209, -8.321], [3.83, 8.086, -8.316], [0.001, 0.055, -8.323], [1.274, 8.089, -8.317], [2.551, 7.211, -8.322], [-0.0, 3.623, -8.293], [3.831, 4.488, -8.281], [1.274, 4.491, -8.284], [2.552, 3.624, -8.291], [2.556, 9.948, -7.028], [-0.001, 9.943, -7.028], [-0.001, 6.316, -7.016], [3.83, 9.037, -7.02], [1.278, 9.04, -7.022], [5.108, 2.71, -7.016], [3.833, 1.815, -7.021], [2.555, 2.708, -7.017], [1.276, 1.818, -7.02], [2.555, 6.32, -7.017], [3.831, 5.418, -7.011], [1.279, 5.42, -7.013], [2.556, 0.004, -5.75], [5.112, 7.226, -5.749], [0.002, 0.0, -5.751], [1.278, 0.904, -5.749], [3.835, 0.902, -5.75], [1.278, 8.134, -5.75], [2.555, 7.228, -5.749], [2.554, 3.612, -5.741], [3.834, 8.131, -5.748], [0.001, 3.614, -5.74], [1.278, 4.517, -5.741], [3.832, 4.513, -5.74], [1.277, 1.807, -4.47], [3.833, 9.037, -4.469], [3.833, 1.805, -4.471], [5.11, 6.324, -4.469], [2.555, 9.94, -4.473], [1.278, 9.036, -4.469], [2.556, 6.326, -4.47], [1.279, 5.421, -4.468], [3.833, 5.42, -4.468], [0.001, 9.939, -4.472], [2.556, 2.708, -4.468], [-0.001, 2.709, -4.468], [3.832, 4.517, -3.194], [3.832, 8.13, -3.194], [3.832, 0.903, -3.194], [1.278, 4.517, -3.194], [1.278, 8.13, -3.194], [1.278, 0.903, -3.194], [0.0, 7.227, -3.194], [0.0, 0.0, -3.194], [0.0, 3.613, -3.194], [2.555, 7.227, -3.194], [2.555, 0.0, -3.194], [2.555, 3.613, -3.194], [0.0, 6.323, -1.916], [0.0, 9.936, -1.916], [0.0, 2.71, -1.916], [2.555, 6.323, -1.916], [2.555, 9.936, -1.916], [2.555, 2.71, -1.916], [1.278, 9.033, -1.916], [1.278, 1.807, -1.916], [1.278, 5.42, -1.916], [3.832, 9.033, -1.916], [3.832, 1.807, -1.916], [3.832, 5.42, -1.916], [1.278, 8.13, -0.639], [1.278, 0.903, -0.639], [1.278, 4.517, -0.639], [3.832, 8.13, -0.639], [3.832, 0.903, -0.639], [3.832, 4.517, -0.639], [2.555, 0.0, -0.639], [2.555, 3.613, -0.639], [2.555, 7.227, -0.639], [5.11, 0.0, -0.639], [5.11, 3.613, -0.639], [5.11, 7.227, -0.639], [2.555, 9.936, 0.639], [2.555, 2.71, 0.639], [2.555, 6.323, 0.639], [0.0, 9.936, 0.639], [0.0, 2.71, 0.639], [0.0, 6.323, 0.639], [3.832, 1.807, 0.639], [3.832, 5.42, 0.639], [3.832, 9.033, 0.639], [1.278, 1.807, 0.639], [1.278, 5.42, 0.639], [1.278, 9.033, 0.639], [3.832, 0.903, 1.916], [3.832, 4.517, 1.916], [3.832, 8.13, 1.916], [1.278, 0.903, 1.916], [1.278, 4.517, 1.916], [1.278, 8.13, 1.916], [0.0, 3.613, 1.916], [0.0, 7.227, 1.916], [0.0, 0.0, 1.916], [2.555, 3.613, 1.916], [2.555, 7.227, 1.916], [2.555, 0.0, 1.916], [0.0, 2.71, 3.194], [0.0, 6.323, 3.194], [0.0, 9.936, 3.194], [2.555, 2.71, 3.194], [2.555, 6.323, 3.194], [2.555, 9.936, 3.194], [1.278, 5.42, 3.194], [1.278, 9.033, 3.194], [1.278, 1.807, 3.194], [3.832, 5.42, 3.194], [3.832, 9.033, 3.194], [3.832, 1.807, 3.194], [2.554, -0.002, 4.47], [-0.001, 7.226, 4.47], [1.277, 8.128, 4.468], [3.832, 0.904, 4.468], [1.279, 0.905, 4.468], [3.832, 8.129, 4.469], [-0.002, 3.613, 4.471], [1.276, 4.515, 4.47], [0.001, 0.001, 4.469], [2.554, 7.225, 4.471], [2.555, 3.614, 4.471], [3.832, 4.517, 4.47], [2.554, 9.932, 5.741], [-0.0, 9.931, 5.739], [1.277, 9.031, 5.742], [3.831, 9.032, 5.742], [5.111, 2.709, 5.751], [-0.0, 6.324, 5.75], [1.278, 1.804, 5.751], [3.831, 1.806, 5.749], [2.555, 6.319, 5.749], [2.553, 2.712, 5.752], [1.275, 5.42, 5.748], [3.834, 5.42, 5.748], [2.556, -0.003, 7.011], [0.0, -0.003, 7.009], [3.833, 0.896, 7.017], [3.832, 8.127, 7.017], [1.278, 0.894, 7.018], [1.276, 8.127, 7.018], [2.555, 3.619, 7.024], [-0.001, 7.236, 7.022], [-0.0, 3.618, 7.022], [2.554, 7.235, 7.019], [1.276, 4.528, 7.029], [3.832, 4.527, 7.028], [3.83, 9.04, 8.293], [-0.001, 9.907, 8.28], [2.556, 9.91, 8.283], [1.277, 9.042, 8.294], [3.836, 1.792, 8.32], [2.555, 2.667, 8.319], [1.279, 1.788, 8.321], [1.276, 5.475, 8.327], [0.004, 2.67, 8.319], [-0.002, 6.35, 8.328], [3.832, 5.473, 8.326], [2.555, 6.349, 8.326], [2.555, 3.704, 9.426], [0.001, 3.708, 9.426], [1.278, 4.462, 9.463], [5.116, 0.003, 9.508], [3.83, 4.462, 9.466], [2.565, 0.004, 9.51], [3.838, 0.823, 9.514], [1.282, 0.819, 9.517], [2.552, 7.335, 9.544], [-0.002, 7.336, 9.544], [3.828, 8.154, 9.578], [1.272, 8.153, 9.579], [3.758, 9.554, 11.3], [1.204, 9.552, 11.314], [1.227, 4.078, 11.482], [3.756, 6.755, 11.449], [3.786, 1.412, 11.498], [1.202, 6.759, 11.449], [3.782, 4.089, 11.488], [1.231, 1.414, 11.499], [5.058, 10.827, 13.335], [2.503, 10.826, 13.333], [5.054, 8.167, 13.335], [2.505, 2.738, 13.374], [5.059, 2.738, 13.374], [2.51, 5.459, 13.389], [2.498, 8.167, 13.336], [5.065, 5.457, 13.389], [3.778, 1.363, 15.284], [3.78, 9.507, 15.262], [3.786, 6.813, 15.284], [3.783, 4.095, 15.303], [1.223, 1.368, 15.282], [1.225, 9.51, 15.264], [1.231, 6.815, 15.285], [1.228, 4.098, 15.301], [2.502, 10.854, 17.227], [2.504, 8.169, 17.228], [2.503, 5.461, 17.228], [2.502, 2.718, 17.227], [5.058, 10.854, 17.228], [5.058, 8.169, 17.227], [5.059, 5.46, 17.228], [5.057, 2.718, 17.228], [1.226, 9.509, 19.191], [1.222, 6.814, 19.17], [1.224, 4.097, 19.154], [1.228, 1.367, 19.173], [3.781, 9.506, 19.193], [3.777, 6.813, 19.171], [3.778, 4.094, 19.152], [3.782, 1.363, 19.172]]}}], "notes_on_the_results": {"notes": ["the relaxation of cell 3 stopped before it had settled, so those values aren't a fully relaxed interface's"]}, "run_times": ["structure search with the learned potential PET-MAD, 6 runs (107 to 248 atoms): 621 to 1,651 s each on 16 vCPUs (AMD EPYC).", "r²SCAN relaxation in our DFT code, 3 runs (202 to 248 atoms): 345 to 1,221 s each on 16 vCPUs (AMD EPYC, Intel Xeon).", "r²SCAN single point in our DFT code (248 atoms): 1,103 s on 16 vCPUs (AMD EPYC).", "r²SCAN single point in our DFT code, 2 runs (202 to 248 atoms): 176 to 316 s each on 16 vCPUs (AMD EPYC)."]}